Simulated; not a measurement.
{"formula": "Cs4Zn2PbGe", "space_group": "Amm2", "property": "refractive index and optical absorption", "method": {"name": "r²SCAN with spin–orbit coupling, by independent particles, with the shift that would give HSE06's gap without the coupling, and without excitons, local fields or phonons", "program": "dft", "known_error": "In our tests it missed 15 measured gaps of compounds of Tl, Pb or Bi by 0.4 eV on average, mostly too low, and eight refractive indices were 4% too high."}, "notes": ["Each transition is smeared by 0.1 eV, which limits how well an onset is placed."], "caution": "Some of these results are doubtful; see the notes after them.", "values": {"refractive_index_at_long_wavelengths": 3.15, "electronic_permittivity": 9.89, "refractive_index_at_589_nm": 3.45, "refractive_index_at_589_nm_by_polarisation": {"along a": 3.68, "along b": 2.85, "along c": 3.8}, "birefringence_at_long_wavelengths": 0.726, "birefringence_at_589_nm": 0.95, "abbe_number": null, "onset_of_direct_absorption_at_1_per_μm_eV": 1.06, "onset_above_band_gap_eV": 0.37, "onset_of_direct_absorption_at_10_per_μm_eV": 1.42, "direct_absorption_at_589_nm_per_μm": 39, "efficiency_of_an_ideal_solar_cell_0.5_μm_thick_by_direct_absorption_percent": 18.5}, "structure": {"cell": {"a": 6.903, "b": 11.941, "c": 8.133}, "sites": [["Cs", "4d", 0, 0.1613, 0], ["Cs", "4e", 0.5, 0.1689, 0.3134], ["Zn", "4c", 0.2752, 0, 0.6793], ["Pb", "2a", 0, 0, 0.4502], ["Ge", "2b", 0.5, 0, 0.9025]], "relaxed_in": "r²SCAN", "starting_structure": "a calculated one from the Open Quantum Materials Database"}, "ground_state": {"method": "r²SCAN", "program": "dft", "energy_above_hull_meV_per_atom": 0, "magnetic_order": "none"}, "notes_on_the_results": {"notes": ["Every transition is moved up by 0.09 eV, which without the coupling would make the least direct gap 0.72 eV, as in HSE06. The coupling narrows r²SCAN's least direct gap by 0.03 eV, to 0.60 eV, which the shift makes 0.69 eV. It narrows r²SCAN's band gap by 0.03 eV, and the same change turns the 0.72 eV in HSE06 into 0.69 eV.", "Direct absorption that is under 1 per μm, but can still matter in a thick piece, begins at the least direct gap of 0.69 eV.", "Some polarisation reaches 1 per μm at 0.87 eV, and at 1.15 eV all of them do, a spread of 0.28 eV. By axis, it is first reached at 1.13 eV along a, 0.87 eV along b and 1.15 eV along c.", "Up to 8 eV, the mean ε₂, smoothed by 0.1 eV, has peaks of 13 at 2.2 eV and 6.8 at 4.0 eV.", "Light of 589 nm lies above the direct gap, so the index there is the real part of a complex one, which we haven't tested and which can change fast with the wavelength. The mean index doesn't rise from 656 nm to 486, where it is 3.68 and 2.68, so it has no Abbe number.", "Sunlight (AM1.5G) offers 60.9 mA/cm² above the band gap of 0.69 eV, of which a film 500 nm thick on a mirror, with no reflection at its front, absorbs 49.0. With only the radiative loss of a perfect absorber with that gap, a film's efficiency would be 18.5%.", "Without the coupling, by the same functional and shift, absorption would reach 1 per μm at 1.09 eV, which is 0.37 eV above its band gap of 0.72 eV; the spread between polarisations would be 0.33 eV; at 589 nm the absorption would be 42 per μm and the index 3.36; a film's efficiency would be 19.0%.", "The coupling could be strong enough here to have inverted the bands, which this crystal's symmetry wouldn't show. If it has, this isn't an ordinary insulator's spectrum.", "The onsets share the error of HSE06's gap. In our tests on 27 semiconductors to which it gave under 1 eV, HSE06 missed the measured gap by 0.2 eV on average.", "The remaining notes are on the crystal's structure and ground state.", "Spin–orbit coupling narrows the gap in r²SCAN little, if at all. In our tests on such compounds of Pb, Bi or Po, that gap was typically 20 to 30% narrower than HSE06's, which may itself be too wide."]}, "run_times": {"this_property": ["r²SCAN single point, 2 runs (8 atoms): 11 s (36 k-points) and 29 s (128 k-points) on 4 vCPUs (Intel Xeon).", "HSE06 single point with band energies (8 atoms, 60 k-points, bands at 4 k-points): 23 s on 16 vCPUs (AMD EPYC).", "r²SCAN+SOC single point with band energies (8 atoms, 48 k-points, with a search for the band edges over many further k-points): 12 s on 16 vCPUs (AMD EPYC).", "r²SCAN+SOC ground state and band symmetries (8 atoms, 4×4×4 k-mesh): 46 s on 16 vCPUs (AMD EPYC).", "r²SCAN+SOC single point with independent-particle optics (8 atoms, 105 k-points, 2,835-point k-mesh for the optics, 200 bands): 10 min on 16 vCPUs (AMD EPYC).", "r²SCAN single point with independent-particle optics (8 atoms, 105 k-points, 2,835-point k-mesh for the optics, 100 bands): 83 s on 16 vCPUs (AMD EPYC).", "r²SCAN single point with independent-particle optics (8 atoms, 90 k-points, 100 bands, k·p interpolation between the k-points): 93 s on 4 vCPUs (Intel Xeon).", "Together these used 3.6 vCPU-hours."]}}